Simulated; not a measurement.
{"property": "how strain changes a hop's barrier", "host": "zinc-blende ZnS", "formula": "ZnS", "defect": "O on a site of S paired with a vacancy of S", "symbol": "O_S–v_S", "method": "Plane-wave PAW DFT, in a supercell of 256 sites with one k-point away from Γ, Gaussian smearing of 0.01 eV and no symmetry, at 0 K and without vibrations, dispersion or spin–orbit coupling. The starts are the lowest form and the highest saddle of the lowest path for long-range travel that a search with elastic bands had found in r²SCAN, without strain and with an older build. That path keeps the vacancy within 5.3 Å of the guest. r²SCAN relaxed the atoms to 0.005 eV/Å without strain, and to 0.01 at each strain of the series. The saddle, to twice those forces, came from a minimum-mode search that tested its curvature and order once but not its ends, and was mostly followed by relaxations across that mode and our own Newton steps along it. HSE06 and PBEsol each moved the atoms again, without strain. Each method has its own lattice and elastic constants, and its cutoff's middle is 570 eV in r²SCAN, 510 eV in HSE06 and 510 eV in PBEsol. Each relaxed cell was searched for lower electronic states. A strained one starts from the unstrained structure and magnetic order, so another form may come lower under strain. Dipoles come from the stress less the perfect supercell's, averaged over the defect's own symmetry.", "known_error": "This kind missed its check against measurements. The main methods missed five measured migration volumes, all small, by 93% of their mean size on average. Only one was in a host with a gap, germanium, where r²SCAN has the right sign but over twice the size. No saddle's anisotropy was checked. A migration volume can depend on the supercell's size, mostly in oxides and Ge. In r²SCAN a larger supercell changed 13 of 77 migration volumes by over 10% and 0.5 Å³, with a median of 19% among those. Ten of them were among the 32 in oxides, and two among the five in Ge.", "definitions": "Strain and stress are positive in tension. The conventional cell's a lies along x and its b in the plane of x and y, and tensors are listed as xx, yy, zz, yz, xz and xy. The elastic dipole is minus the formation energy's slope in the strain, with the atoms' chemical potentials fixed. The relaxation volume is that energy's slope in the pressure, where 1 Å³ is 6.24 meV/GPa. It's the crystal's change of volume at a fixed number of sites. An atom's listed neighbours are only its nearest, and may leave out bonds that are over about a tenth longer. So these volumes and the series leave out the new site that a vacancy's atom may take elsewhere, which its formation volume and enthalpy would include. The barrier is the saddle's energy over the lowest form's, which needn't lie beside it, and leaves out the defect's formation. The migration dipole is the saddle's less the mean over the lowest form's orientations, and a positive migration volume means that pressure raises the barrier. Under biaxial strain the crystal is a film on the named plane with a free face, and under uniaxial stress a bar along the named direction with free sides, both by linear elasticity. Slopes are for the printed orientation under each equivalent plane or direction. The series takes at each sign the one that lowers the energy most, as if the defect could turn, and does so for the form and the saddle separately, so it gives the easiest copy of this hop, which needn't be enough for long-range travel. The barrier's slopes hold only while a strain splits the lowest form's orientations by less than kT.", "notes": ["Another form lay within 0.15 eV of the lowest, and could fall below it under strain.", "This charge needn't be the stable one at a given Fermi level.", "The series changes the barrier by more than the margin at which the search met another saddle on this path. No such rival was strained, so at the larger strains this needn't be the barrier to travel."], "host_crystal": {"space_group": "F-43m", "a_b_c_Å": {"r²SCAN": [5.39, 5.39, 5.39], "HSE06": [5.425, 5.425, 5.425], "PBEsol": [5.356, 5.356, 5.356]}, "volume_per_atom_Å3": {"r²SCAN": 19.58, "HSE06": 19.96, "PBEsol": 19.21}, "bulk_modulus_GPa": {"r²SCAN": 79, "HSE06": 75, "PBEsol": 79}, "elastic_constants_in_r²SCAN_GPa": {"C11": 107, "C12": 64, "C44": 50}, "band_gap_eV": {"r²SCAN": 2.71, "HSE06": 3.28, "PBEsol": 2.09}, "gap_under_pressure_meV_per_GPa": {"r²SCAN": 58.5, "HSE06": 63.2, "PBEsol": 54.6}}, "lowest_form": {"charge": 0, "net_spin_μB": 0, "structure_in_r²SCAN": {"point_group_within_0.04_Å": "m", "in_words": "One O has 4 Zn at 1.94 to 2.08 Å, and lies on a site of S, which in the perfect crystal has 4 neighbours at a mean 2.33 Å. A site of S, which in the perfect crystal has 4 neighbours at a mean 2.33 Å, is empty, with 3 Zn at 1.81 to 1.82 Å and 1 Zn at 2.88 Å from its middle. The host's other largest moves are Zn by 0.61 Å, Zn by 0.55 Å, Zn by 0.55 Å and Zn by 0.54 Å.", "nearest_atoms_Å": ["O 1.38 -1.38 0.01", "Zn -2.48 0.45 -1.10", "Zn -0.45 2.48 -1.10", "Zn -2.49 2.49 0.91", "Zn 0.40 -0.40 1.39", "Zn 2.59 -2.59 1.18", "Zn 0.12 -2.51 -1.20", "Zn 2.51 -0.12 -1.20"]}, "Bader_charges_and_volumes_in_r²SCAN": "O -1.26 e and 15.0 Å³; the perfect host's S -0.97 e and 26.1 Å³; the perfect host's Zn +0.97 e and 13.1 Å³", "elastic_dipole_eV": {"r²SCAN": [-17.7, -17.7, -19.7, -2.3, 2.3, -3.7], "HSE06": [-16.6, -16.6, -18.6, -2.2, 2.2, -3.6], "PBEsol": [-17.7, -17.7, -19.6, -2.2, 2.2, -3.5]}, "relaxation_volume_Å3": {"r²SCAN": -37.4, "HSE06": -36.9, "PBEsol": -37.3}}, "saddle": {"charge": 0, "net_spin_μB": 0, "structure_in_r²SCAN": {"point_group_within_0.04_Å": "1", "in_words": "One O has 2 Zn at 1.93 to 1.94 Å and 2 Zn at 2.11 to 2.23 Å, and lies 0.17 Å from a site of S, which in the perfect crystal has 4 neighbours at a mean 2.33 Å. One Zn lies between the sites, with 1 O at 2.11 Å, 2 S at 2.34 to 2.46 Å and 2 Zn at 2.42 to 2.49 Å. A site of S, which in the perfect crystal has 4 neighbours at a mean 2.33 Å, is empty, with 3 Zn at 2.90 to 2.93 Å from its middle. A site of Zn, which in the perfect crystal has 4 neighbours at a mean 2.33 Å, is empty, with 1 S at 2.00 Å, 1 S at 2.30 Å and 1 O at 2.48 Å from its middle. The host's other largest moves are S by 0.86 Å, Zn by 0.78 Å, Zn by 0.60 Å and Zn by 0.57 Å.", "nearest_atoms_Å": ["Zn 0.47 1.00 -0.63", "O 1.23 -0.89 -1.16", "Zn 2.40 -1.89 0.01", "Zn 0.04 -1.87 -2.33", "S -1.84 1.40 -0.57", "Zn 2.28 0.70 -2.32", "S 1.20 1.91 1.54", "Zn 0.38 2.83 -2.22", "Zn -3.21 -2.35 -0.14", "Zn 0.18 -2.38 3.23", "Zn -3.23 0.98 3.22"]}, "Bader_charges_and_volumes_in_r²SCAN": "O -1.26 e and 15.9 Å³; Zn +0.56 e and 15.3 Å³", "elastic_dipole_eV": {"r²SCAN": [3.9, -1.4, 1.7, 0.5, -3.4, 3.8], "HSE06": [4.2, -0.6, 2.4, 0.1, -3.2, 3.5], "PBEsol": [3.5, -1.5, 1.3, 1.3, -3.8, 3.5]}, "relaxation_volume_Å3": {"r²SCAN": 2.8, "HSE06": 4.3, "PBEsol": 2.2}}, "hop": {"largest_moves_between_its_ends": "S by (0.0, 2.5, -2.5) Å, O by (-0.6, -0.7, 0.7) Å and Zn by (0.9, -0.1, -0.4) Å", "barrier_eV": {"r²SCAN": 2.77, "HSE06": 2.59, "PBEsol": 2.6}, "migration_dipole_eV": {"r²SCAN": [22.2, 17.0, 20.1, 0.5, -3.4, 3.8], "HSE06": [21.4, 16.6, 19.7, 0.1, -3.2, 3.5], "PBEsol": [21.9, 16.8, 19.7, 1.3, -3.8, 3.5]}, "migration_volume_Å3": {"r²SCAN": 40.3, "HSE06": 41.2, "PBEsol": 39.5}, "slopes_of_the_barrier": {"meV_per_%_of_biaxial_strain": {"(0 0 1)": {"r²SCAN": -152, "HSE06": -149, "PBEsol": -149}, "(0 1 0)": {"r²SCAN": -221, "HSE06": -216, "PBEsol": -212}, "(1 0 0)": {"r²SCAN": -105, "HSE06": -111, "PBEsol": -100}}, "meV_per_%_of_strain_under_uniaxial_stress": {"[1 1 0]": {"r²SCAN": -115, "HSE06": -110, "PBEsol": -110}, "[1 -1 0]": {"r²SCAN": -41, "HSE06": -41, "PBEsol": -42}, "[1 0 -1]": {"r²SCAN": -147, "HSE06": -141, "PBEsol": -145}, "[0 1 1]": {"r²SCAN": -58, "HSE06": -58, "PBEsol": -64}, "[0 1 -1]": {"r²SCAN": -49, "HSE06": -55, "PBEsol": -39}, "[1 0 1]": {"r²SCAN": -80, "HSE06": -79, "PBEsol": -71}}}, "classical_rates_with_an_assumed_prefactor_of_1e13_per_s": {"at_400_°C": {"log10_of_hops_per_s": {"r²SCAN": -7.7, "HSE06": -6.4, "PBEsol": -6.5}, "factor_at_1_GPa_of_pressure": {"r²SCAN": 0.013, "HSE06": 0.012, "PBEsol": 0.014}, "range_of_the_methods_in_decades": 1.3}}}, "agreement_of_the_methods": "Each of the defect's volumes and slopes has 3 methods. Of the 12 that aren't close to zero, they agree on every sign, and their range is a median 4% of the largest size.", "series_in_r²SCAN": {"hydrostatic_pressure": {"volume_change_%": [-1.5, 0.0, 1.5], "pressure_GPa": [1.22, 0.0, -1.14], "lowest_form": {"change_in_formation_energy_meV": [-287, 0, 264], "mean_distance_from_O_to_its_4_nearest_Zn_Å": [2.033, 2.044, 2.055], "mean_distance_from_an_empty_site_of_S_to_its_neighbours_Å": [2.048, 2.08, 2.112]}, "saddle": {"change_in_formation_energy_meV": [13, 0, -29], "mean_distance_from_O_to_its_3_nearest_Zn_Å": [1.977, 1.993, 2.005], "mean_distance_from_an_empty_site_of_S_to_its_neighbours_less_any_that_has_left_its_site_Å": [2.875, 2.907, 2.937]}, "barrier_eV": [3.065, 2.765, 2.472]}, "biaxial_strain_on_(0 0 1)_unless_another_is_named": {"strain_%": [-2.0, -1.0, 0.0, 1.0, 2.0], "stress_GPa": [-2.03, -0.98, 0.0, 0.92, 1.78], "volume_change_per_unit_strain": 0.8, "lowest_form": {"plane": ["(0 1 0)", "(0 1 0)", null, "(0 0 1)", "(0 0 1)"], "change_in_formation_energy_meV": [-354, -170, 0, 112, 212], "mean_distance_from_O_to_its_4_nearest_Zn_Å": [2.031, 2.038, 2.044, 2.048, 2.052], "mean_distance_from_an_empty_site_of_S_to_its_neighbours_Å": [2.05, 2.064, 2.08, 2.1, 2.119]}, "saddle": {"plane": ["(1 0 0)", "(1 0 0)", null, "(0 1 0)", "(0 1 0)"], "change_in_formation_energy_meV": [-119, -51, 0, -79, -168], "mean_distance_from_O_to_its_3_nearest_Zn_Å": [1.978, 1.985, 1.993, 2.0, 2.004], "mean_distance_from_an_empty_site_of_S_to_its_neighbours_less_any_that_has_left_its_site_Å": [2.868, 2.886, 2.907, 2.921, 2.937]}, "barrier_eV": [3.001, 2.884, 2.765, 2.574, 2.385]}, "uniaxial_stress_along_[1 1 0]_unless_another_is_named": {"strain_%": [-1.0, 0.0, 1.0], "stress_GPa": [-0.99, 0.0, 0.96], "volume_change_per_unit_strain": 0.41, "lowest_form": {"direction": ["[1 0 -1]", null, "[1 -1 0]"], "change_in_formation_energy_meV": [-109, 0, 21], "mean_distance_from_O_to_its_4_nearest_Zn_Å": [2.041, 2.044, 2.045], "mean_distance_from_an_empty_site_of_S_to_its_neighbours_Å": [2.076, 2.08, 2.096]}, "saddle": {"direction": ["[1 -1 0]", null, "[1 0 -1]"], "change_in_formation_energy_meV": [-42, 0, -75], "mean_distance_from_O_to_its_3_nearest_Zn_Å": [1.977, 1.993, 1.997], "mean_distance_from_an_empty_site_of_S_to_its_neighbours_less_any_that_has_left_its_site_Å": [2.896, 2.907, 2.913]}, "barrier_eV": [2.832, 2.765, 2.669]}}, "run_times": ["r²SCAN relaxation and search for lower states of the perfect supercell, in the DFT code (256 atoms): 295 s on 32 vCPUs (AMD EPYC).", "r²SCAN relaxation and search for lower states, in the DFT code (255 atoms): 257 s on 32 vCPUs (Intel Xeon).", "r²SCAN relaxations and searches for lower states under strain of the perfect supercell, in the DFT code, 6 runs (256 atoms): 405 to 1,006 s each on 32 vCPUs (AMD EPYC, Intel Xeon).", "r²SCAN relaxations and searches for lower states under strain, in the DFT code (255 atoms): 1,430 s on 32 vCPUs (AMD EPYC).", "r²SCAN saddle search and search for lower states, in the DFT code (255 atoms): 1,237 s on 32 vCPUs (AMD EPYC).", "r²SCAN saddle searches and searches for lower states under strain, in the DFT code (255 atoms): 3,612 s on 32 vCPUs (AMD EPYC).", "HSE06 relaxation and search for lower states of the perfect supercell, in the DFT code (256 atoms): 72 s on one H200.", "HSE06 relaxation and search for lower states, in the DFT code (255 atoms): 79 s on one H200.", "HSE06 saddle search and search for lower states, in the DFT code (255 atoms): 84 s on one H200.", "PBEsol relaxation and search for lower states of the perfect supercell, in the DFT code (256 atoms): 207 s on 32 vCPUs (AMD EPYC).", "PBEsol relaxation and search for lower states, in the DFT code (255 atoms): 167 s on 32 vCPUs (AMD EPYC).", "PBEsol saddle search and search for lower states, in the DFT code (255 atoms): 226 s on 32 vCPUs (AMD EPYC)."]}